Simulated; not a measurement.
{"formula": "Cs2CdTe2", "space_group": "Ibam", "property": "band gap", "method": {"name": "HSE06, without phonons or spin–orbit coupling, but for the values that name the coupling", "program": "dft", "known_error": "In our tests on 150 semiconductors to which it gave 1 to 4 eV, HSE06 missed the measured gap by 0.3 eV on average, and was up to about 1 eV too narrow in ionic ones."}, "notes": ["HSE06's band edges were sought on its k-mesh, at points where the ground state's bands lie at or near their edges, and where its own levels pointed to a narrower gap. So a place that symmetry doesn't fix is usually taken from those bands, and is only rough.", "The change that spin–orbit coupling makes to the gap is from HSE06 made self-consistent with it.", "In our tests on 16 gaps under 4 eV, HSE06 with the coupling was 0.2 eV narrower than measured on average, and it can be 1 eV narrower in an ionic crystal.", "Coordinates of k are in the reciprocal axes of the conventional cell."], "structure": {"cell": {"a": 7.908, "b": 15.341, "c": 7.398}, "sites": [["Cs", "8j", 0.1774, 0.3564, 0], ["Cd", "4a", 0, 0, 0.25], ["Te", "8j", 0.1907, 0.1042, 0]], "relaxed_in": "r²SCAN+rVV10", "starting_structure": "a calculated one, made by putting other elements into a structure from the Materials Project or the Crystallography Open Database and relaxing it with the learned potential PET-OMat"}, "values": {"band_gap_eV": 2.84, "gap_type": "indirect", "valence_top_at": "near k = (0, 1, 0.22)", "conduction_bottom_at": "Γ", "least_direct_gap_eV": 2.87, "least_direct_gap_at": "Γ", "band_gap_with_spin_orbit_eV": 2.6, "gap_type_with_spin_orbit": "direct, or nearly so", "least_direct_gap_with_spin_orbit_eV": 2.6}, "ground_state": {"method": "r²SCAN+rVV10", "program": "dft", "energy_above_hull_meV_per_atom": 0, "band_gap_eV": 2.45, "band_gap_with_spin_orbit_eV": 2.25, "magnetic_order": "none"}, "run_times": {"this_property": ["HSE06 single point with band energies, 2 runs (10 atoms): 31 s (16 k-points, bands at 2 k-points) and 40 s (3×3×3 k-mesh, bands at 8 k-points) on 16 vCPUs.", "HSE06+SOC single point with band energies (10 atoms, 16 k-points, bands at 2 k-points): 1.8 min on 32 vCPUs (AMD EPYC).", "Together these used 78 vCPU-minutes."]}}